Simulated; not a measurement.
{"formula": "LiLa4NiO8", "space_group": "Cmmm", "property": "band gap", "method": {"name": "HSE06, without phonons or spin–orbit coupling", "program": "dft", "known_error": "In our tests on 44 magnetic insulators of 3d metals, HSE06 missed the measured gap, mostly an edge of absorption, by 0.7 eV on average, and was usually too wide."}, "notes": ["Whether the gap is direct is judged in the zone of the magnetic cell, which is twice as large as the crystal's primitive cell and folds its bands.", "Excitations within a partly filled d shell can absorb light far below this gap.", "The remaining notes are on the crystal's structure and ground state.", "r²SCAN+U can choose the wrong magnetic order, or give one to a crystal that really has none."], "structure": {"cell": {"a": 5.312, "b": 12.866, "c": 5.315}, "sites": [["Li", "2a", 0, 0, 0], ["La", "4i", 0, 0.3628, 0], ["La", "4j", 0, 0.1364, 0.5], ["Ni", "2c", 0.5, 0, 0.5], ["O", "4i", 0, 0.1799, 0], ["O", "4j", 0, 0.3244, 0.5], ["O", "8o", 0.2543, 0, 0.2565]], "relaxed_in": "r²SCAN+U (U = 2.4 eV on Ni)", "starting_structure": "a calculated one from the Materials Project"}, "values": {"band_gap_eV": 3.64, "gap_type": "direct", "least_direct_gap_eV": 3.64, "sizes_of_the_largest_moments_within_atomic_spheres_μB": {"Ni": 0.84}}, "ground_state": {"method": "r²SCAN+U", "program": "dft", "energy_above_hull_meV_per_atom": 0, "band_gap_eV": 2.14, "magnetic_order": "antiferromagnetic"}, "run_times": {"this_property": ["HSE06 single point with band energies (28 atoms, 18 k-points, bands at 6 k-points, spin-polarised): 91 s on 16 vCPUs (AMD EPYC)."]}}